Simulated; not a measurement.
{"formula": "Y4S3", "space_group": "R-3m", "property": "relaxed structure and formation energy", "method": {"name": "r²SCAN+rVV10", "program": "dft"}, "notes": ["A learned potential took the relaxation's first steps, and DFT finished it. No distortion of lower symmetry was looked for, except any that an order of spins or orbitals brings, so the crystal may be unstable against one.", "The hull is built from a list of measured and predicted phases of these elements, in the same method. Most of those were relaxed by a learned potential and then loosely by DFT, which in a few left the potential's cell as it was.", "In our tests the cohesive energies of 22 transition metals missed by 0.4 eV per atom on average, and a compound carries its elements' errors in proportion.", "The states at the Fermi level are averaged over about 0.1 eV.", "A label such as Y1 counts that element's sites, in the structure's order."], "values": {"formation_energy_eV_per_atom": -1.968, "energy_above_hull_meV_per_atom": 19, "cohesive_energy_eV_per_atom": 5.77, "band_gap_eV": 0.0, "states_at_fermi_level_per_eV_per_atom": 0.36, "unenhanced_sommerfeld_coefficient_mJ_per_K2_per_mol_of_atoms": 0.86, "density_g_per_cm3": 4.65, "volume_Å3_per_atom": 23.03, "magnetic_order": "none", "dimensions_of_bonding": 3, "is_polar": false, "nearest_neighbours_Å": {"Y–S": 2.7}, "neighbours": {"Y1": "3 S at 2.74 Å and 3 Y at 3.68 Å", "Y2": "6 S (3 at 2.70 and 3 at 2.79 Å) [YS₆ octahedron]", "S1": "6 Y at 2.79 Å", "S2": "6 Y (3 at 2.70 and 3 at 2.74 Å)"}, "lowest_mixture_of_other_formulas": [{"formula": "Y6S5", "space_group": "C2/m", "share_of_atoms": 0.943, "formation_energy_eV_per_atom": -2.107, "structure_is_from": "Alexandria"}, {"formula": "Y", "share_of_atoms": 0.057}], "energy_above_that_mixture_meV_per_atom": 19}, "structure": {"cell": {"a": 3.835, "c": 37.969}, "sites": [["Y", "6c", 0, 0, 0.128], ["Y", "6c", 0, 0, 0.378], ["S", "3a", 0, 0, 0], ["S", "6c", 0, 0, 0.2479]], "relaxed_in": "r²SCAN+rVV10", "before_relaxation": {"source": "a calculated one from the Alexandria database", "space_group": "R-3m", "cell": {"a": 3.858, "c": 38.092}, "sites": [["Y", "6c", 0, 0, 0.1278], ["Y", "6c", 0, 0, 0.3782], ["S", "3a", 0, 0, 0], ["S", "6c", 0, 0, 0.2477]]}}, "notes_on_the_results": {"notes": ["Through its 3 S, Y1 shares edges with 3 Y, and corners with 9 Y (Y–S–Y 89 to 179°). Through its 6 S, Y2 shares edges with 12 Y, and corners with 6 Y (Y–S–Y 179 to 180°).", "The formation energy is relative to hcp Y (ferromagnetic in r²SCAN+rVV10, unlike the real metal; the moments lower that metal by about 40 meV per Y atom) and orthorhombic S₈.", "Another structure of this formula, one built by analogy with a form of Dy₂Y₂S₃, in space group C2/m, lies 17 meV per atom below the crystal. That structure has a formation energy of −1.985 eV per atom and 23.1 Å³ per atom, and is listed with 7 atoms in its primitive cell. On its own mesh of k-points, that structure's gap is zero in r²SCAN+rVV10.", "The relaxed crystal is itself among the listed phases, one from Alexandria.", "No lower state came from starting with parallel or opposed spins."], "on_the_method": {"known_error": "On compounds with a large volume per atom in our tests, it missed measured formation enthalpies by 0.06 eV per atom and volumes by 1.7% on average. Its competing phases and elements may have used any of our builds. Put on one zero, their energies agreed within 0.13 meV per atom in nine of ten, but about one magnetic run in fifty ended in another state."}}, "run_times": {"relaxation_and_ground_state": ["The learned potential PET-MAD, first guess at the structure, which DFT may not use (7 atoms): 14 s on 4 vCPUs (AMD EPYC).", "r²SCAN+rVV10 single point, 10 runs (7 atoms): from 5 s (256 k-points, light settings) to 19 s (256 k-points, spin-polarised, light settings) on 4 vCPUs (AMD EPYC), summing to 91 s.", "r²SCAN+rVV10 single point, 3 runs (14 atoms, spin-polarised, light settings): from 9 s (121 k-points) to 19 s (150 k-points) on 16 vCPUs (AMD EPYC), summing to 47 s.", "r²SCAN+rVV10 relaxation (7 atoms, 256 k-points, 5 steps): 6 s on 16 vCPUs (Intel Xeon).", "r²SCAN+rVV10 single point with band energies (7 atoms, 338 k-points, bands at 160 k-points): 7 s on 16 vCPUs (AMD EPYC).", "Together these used 23 vCPU-minutes."]}}